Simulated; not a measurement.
{"material": "amorphous In₇₄Sn₂₆ oxide", "nominal_atomic_percent": {"In": 28.14, "O": 61.98, "Sn": 9.89}, "how_its_cells_were_made": "The learned potential PET-MAD-S 1.6 cooled 6 melts of about 100 atoms (starting temperature 3600 to 4100 K) at 79 to 260 K/ps, with its pressure corrected to DFT's, to 45% of their starting temperature, and then to 300 K in a few ps. VASP, in r²SCAN+rVV10 without spin, then relaxed each glass's atoms and volume at 0 K. Springs kept the hot anions from pairing. So fast a quench leaves more disorder than a real glass has, and the composition may really crystallise or unmix.", "cell": "Number 1 of 6. One cell's values scatter about the glass's.", "atoms_in_the_cell": {"In": 28, "O": 62, "Sn": 10}, "structure": {"method": "A learned potential's quench, last relaxed in r²SCAN+rVV10 by our DFT code.", "cubic_cell_side_angstrom": 11.005, "positions_angstrom": {"In": [[6.35, 6.19, 5.99], [3.84, 4.14, 4.47], [6.42, 4.58, 8.91], [0.61, 6.86, 9.61], [1.45, 6.92, 6.25], [7.26, 9.72, 7.54], [9.5, 2.0, 4.39], [9.2, 8.91, 4.86], [3.98, 10.56, 2.61], [0.65, 4.17, 4.96], [1.67, 9.43, 0.21], [5.27, 10.1, 10.45], [5.15, 1.72, 7.83], [3.19, 5.65, 0.7], [4.47, 2.53, 0.07], [8.49, 1.65, 10.18], [1.34, 2.3, 10.28], [10.34, 9.65, 7.84], [7.14, 0.44, 2.05], [0.92, 7.25, 2.57], [8.86, 8.85, 10.58], [10.27, 4.29, 0.98], [10.21, 10.42, 2.07], [6.77, 8.56, 2.82], [3.23, 4.66, 7.92], [1.23, 10.04, 4.77], [8.26, 3.35, 6.88], [4.32, 10.33, 5.76]], "O": [[2.77, 3.71, 0.11], [8.73, 0.14, 0.66], [10.04, 3.83, 3.52], [4.73, 6.05, 4.77], [5.48, 4.5, 0.73], [7.58, 7.66, 6.86], [6.35, 1.9, 0.78], [3.43, 9.24, 9.95], [7.48, 8.08, 0.85], [3.46, 1.4, 1.69], [5.09, 8.92, 4.25], [5.57, 3.5, 3.39], [10.47, 7.98, 6.39], [2.44, 6.6, 8.43], [9.66, 7.61, 9.01], [0.95, 10.44, 6.78], [4.57, 6.73, 10.56], [3.54, 8.91, 7.25], [8.08, 7.42, 4.01], [4.81, 0.91, 9.76], [10.91, 8.95, 3.57], [5.38, 7.1, 2.22], [8.53, 3.34, 0.5], [10.35, 2.21, 9.35], [1.64, 7.11, 0.43], [7.25, 2.42, 8.64], [10.26, 6.13, 1.94], [8.33, 10.07, 3.19], [6.44, 4.28, 6.79], [0.15, 5.74, 7.48], [8.65, 10.31, 9.08], [2.3, 8.08, 4.8], [10.62, 8.91, 0.66], [0.45, 2.54, 1.19], [7.37, 5.94, 10.03], [2.42, 4.93, 5.95], [10.41, 3.12, 6.33], [5.67, 0.41, 3.7], [1.23, 10.86, 1.72], [4.62, 3.49, 8.95], [3.42, 0.64, 7.24], [1.77, 0.34, 9.95], [0.96, 8.98, 9.06], [8.59, 5.4, 5.61], [7.8, 2.16, 3.1], [0.13, 4.87, 10.15], [0.03, 0.82, 3.76], [7.88, 1.8, 5.64], [2.07, 3.13, 3.82], [1.72, 3.29, 8.39], [6.02, 0.1, 6.68], [2.73, 5.91, 2.77], [0.17, 6.16, 4.45], [7.67, 5.34, 2.3], [2.9, 0.09, 4.31], [5.0, 6.13, 7.77], [8.94, 10.26, 6.35], [6.0, 8.83, 9.01], [4.65, 2.57, 5.8], [2.89, 8.75, 2.23], [8.92, 4.75, 8.27], [5.66, 10.01, 1.44]], "Sn": [[6.96, 3.55, 1.81], [2.39, 10.35, 8.3], [10.82, 3.9, 8.34], [9.19, 5.74, 3.65], [1.64, 1.66, 2.54], [6.17, 2.04, 4.64], [6.36, 6.39, 0.61], [3.87, 7.45, 3.56], [4.23, 7.68, 8.76], [9.25, 6.55, 7.29]]}}, "density": {"method": "The volume that VASP's r²SCAN+rVV10 gave after the learned potential's quench.", "known_error": "It was 4% from the measured density (root mean square) in 45 oxide glasses and dense films.", "g_per_cm3": 6.72}, "thermal_conductivity": {"method": "Calculated by the harmonic theory of Allen and Feldman, in r²SCAN+rVV10 without spin, by our plane-wave PAW DFT code. That relaxed the cell's atoms again at its volume, to 0.003 eV/Å, and found its force constants by perturbation theory, at 500 eV and Γ. They were interpolated to 4×4×4 wavevectors, with the long-ranged forces of the Born charges. A mode's diffusivity sums its couplings to the others by the heat flux, and we gave that sum's delta function a Gaussian's standard deviation of 1 meV, which is four spacings of the lower half of the modes. The modes have Bose–Einstein statistics, and the structure is frozen at every temperature. Anharmonicity, the long free paths of sound waves, any electrons' heat and a film's interfaces are left out.", "known_error": "It usually reads low, and it failed its check on films. For about 55 bulk oxide glasses at room temperature, it gave a median 0.8 of the measured value, and 0.65 to 1.1 for eight in ten. About a quarter of those were measured as diffusivities, which we multiplied by our own heat capacities. For 19 oxide and nitride films the median was 0.8 too, but that range was 0.5 to 1.6, and it predicted the changes between one laboratory's films no better than assuming none. In–Zn and In–Ga–Zn oxides read 0.45 to 0.75, and no oxide of Hf or Zr could be checked. Other temperatures are nearly unchecked, and the cold values can be much lower still, as Si₃N₄'s was at 100 K.", "at_300_k_w_per_m_k": 0.743, "along_x_y_and_z_at_300_k_w_per_m_k": [0.778, 0.661, 0.789], "by_temperature_w_per_m_k": {"100 K": 0.428, "150 K": 0.554, "200 K": 0.641, "250 K": 0.701, "300 K": 0.743, "400 K": 0.794, "500 K": 0.821, "600 K": 0.837}}, "dielectric_response": {"method": "Perturbation theory in r²SCAN+rVV10 by our DFT code, on a shifted 2×2×2 mesh, with the ions' part from the harmonic modes at Γ. One soft mode can dominate that part in a cell.", "known_error": "These weren't themselves checked against measurements. In 356 oxide cells both constants were a median 2% above those of a method in VASP, whose static constant erred by about 25% against measured oxides. That one was 1.6 to 1.8 times too high for five of nine films with much La or Zr, and only 0.4 to 0.6 of the four highest measured constants, those of Nb₂O₅, SrTa₂O₆, LaLuO₃ and a bismuth borate.", "electronic_dielectric_constant": 4.45, "static_dielectric_constant": 16.4, "mean_born_charges_e": {"In": 3.29, "O": -2.13, "Sn": 3.97}}, "notes_on_the_results": {"remarks": ["1 of the 6 melts showed Bragg peaks at first, and ended amorphous only when cooled again, faster."]}, "run_times": ["r²SCAN+rVV10 relaxation, perturbation theory with a field and Allen–Feldman sums in our DFT code (100 atoms): 617 s on 16 vCPUs (AMD EPYC)."]}